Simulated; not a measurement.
{"formula": "Pt5P2", "space_group": "C2/c", "property": "relaxed structure and formation energy", "method": {"name": "r²SCAN", "program": "our DFT code", "known_error": "On compounds other than oxides and halides in our tests, it missed measured formation enthalpies by 0.06 eV per atom and volumes by 1.6% on average. Its competing phases and elements may have used any of our builds. Put on one zero, their energies agreed within 0.13 meV per atom in nine of ten, but about one magnetic run in fifty ended in another state."}, "notes": ["A learned potential took the relaxation's first steps, and DFT finished it. No distortion of lower symmetry was looked for, except any that an order of spins or orbitals brings, so the crystal may be unstable against one.", "The values with spin–orbit coupling rest on a further run, with no atom moved. All the others leave it out. In our tests on six compounds, our DFT code and VASP differed by 0.01 eV per atom on average in the coupling's effect on the formation energy.", "The hull is built from a list of measured and predicted phases of these elements, in the same method. Most of those were relaxed by a learned potential and then loosely by DFT, which in a few left the potential's cell as it was.", "In our tests the cohesive energies of 22 transition metals missed by 0.4 eV per atom on average, and a compound carries its elements' errors in proportion.", "The states at the Fermi level are averaged over about 0.1 eV.", "A label such as Pt1 counts that element's sites, in the structure's order.", "The formation energy is relative to fcc Pt and black P (measured enthalpies usually start from red P or else from white P, which lies higher)."], "values": {"formation_energy_eV_per_atom": -0.445, "energy_above_hull_meV_per_atom": 0, "cohesive_energy_eV_per_atom": 5.47, "band_gap_eV": 0.0, "states_at_fermi_level_per_eV_per_atom": 0.4, "unenhanced_sommerfeld_coefficient_mJ_per_K2_per_mol_of_atoms": 0.93, "density_g_per_cm3": 15.91, "volume_Å3_per_atom": 15.46, "magnetic_order": "none", "formation_energy_with_spin_orbit_eV_per_atom": -0.413, "band_gap_with_spin_orbit_eV": 0.0, "states_at_fermi_level_with_spin_orbit_per_eV_per_atom": 0.38, "dimensions_of_bonding": 3, "is_polar": false, "nearest_neighbours_Å": {"Pt–P": 2.31}, "neighbours": {"Pt1": "2 P at 2.33 Å (94° apart) and 8 Pt at 2.77 to 2.86 Å", "Pt2": "2 P at 2.33 and 2.38 Å (111° apart) and 7 Pt at 2.79 to 2.87 Å", "Pt3": "3 P (1 at 2.31, 1 at 2.40 and 1 at 2.60 Å) and 7 Pt at 2.77 to 2.92 Å", "P": "6 Pt at 2.31 to 2.60 Å"}, "lowest_mixture_of_other_formulas": [{"formula": "Pt", "share_of_atoms": 0.571}, {"formula": "PtP2", "space_group": "Pa-3", "share_of_atoms": 0.429, "formation_energy_eV_per_atom": -0.794, "structure_is_from": "the Materials Project"}], "energy_above_that_mixture_meV_per_atom": -104}, "structure": {"cell": {"a": 10.874, "b": 5.41, "c": 7.466, "beta": 99.65}, "sites": [["Pt", "4e", 0, 0.1109, 0.25], ["Pt", "8f", 0.1189, 0.2744, 0.9687], ["Pt", "8f", 0.1443, 0.2254, 0.5961], ["P", "8f", 0.1585, 0.4058, 0.2767]], "relaxed_in": "r²SCAN", "before_relaxation": {"source": "a calculated one from the Materials Project", "space_group": "C2/c", "cell": {"a": 10.875, "b": 5.412, "c": 7.468, "beta": 99.64}, "sites": [["Pt", "4e", 0, 0.1112, 0.25], ["Pt", "8f", 0.119, 0.2747, 0.9686], ["Pt", "8f", 0.1444, 0.2246, 0.5961], ["P", "8f", 0.1585, 0.4058, 0.2763]]}}, "notes_on_the_results": {"notes": ["Through its 2 P, Pt1 shares corners with 10 Pt (Pt–P–Pt 70 to 123°). Through its 2 P, Pt2 shares an edge with 1 Pt, and corners with 8 Pt (Pt–P–Pt 73 to 143°). Through its 3 P, Pt3 shares edges with 2 Pt, and corners with 11 Pt (Pt–P–Pt 70 to 145°).", "Learned potentials relaxed some other structures of this formula and put them higher, and DFT didn't calculate them. The nearest is in space group P6_3cm, and is estimated to lie about 290 meV per atom higher.", "The relaxed crystal is itself among the listed phases, one from the Materials Project, and the Materials Project or the COD lists a sample in its space group.", "No lower state came from starting with parallel spins."]}, "run_times": {"relaxation_and_ground_state": ["Our DFT code, r²SCAN single point, 2 runs (14 atoms): 11 s (180 k-points, light settings) and 19 s (48 k-points, spin-polarised) on 4 vCPUs (AMD EPYC).", "Our DFT code, r²SCAN single point, 3 runs (14 atoms): from 11 s (180 k-points, spin-polarised, light settings) to 24 s (480 k-points) on 16 vCPUs, summing to 48 s.", "Our DFT code, r²SCAN relaxation (14 atoms, 200 k-points, 6 steps): 18 s on 16 vCPUs (AMD EPYC).", "Our DFT code, r²SCAN single point with band energies (14 atoms, 240 k-points, bands at 282 k-points): 24 s on 16 vCPUs (AMD EPYC).", "Our DFT code, r²SCAN single point with density of states (14 atoms, 100 k-points, 800-point k-mesh for the density of states): 16 s on 16 vCPUs (AMD EPYC).", "Our DFT code, r²SCAN+SOC single point with density of states (14 atoms, 100 k-points, 800-point k-mesh for the density of states): 46 s on 16 vCPUs (AMD EPYC).", "Together these used 43 vCPU-minutes."]}}